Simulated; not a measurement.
{"material": "amorphous Hf₅₉La₃₂Sr₉ oxide", "nominal_atomic_percent": {"Hf": 21.45, "La": 11.64, "O": 63.64, "Sr": 3.27}, "how_its_cells_were_made": "The learned potential PET-MAD-S 1.6 cooled 6 melts of about 103 atoms (starting temperature 4400 to 4500 K) at 97 to 300 K/ps, with its pressure corrected to DFT's, to 45% of their starting temperature, and then to 300 K in a few ps. VASP, in r²SCAN+rVV10 without spin, then relaxed each glass's atoms and volume at 0 K. Springs kept the hot anions from pairing. So fast a quench leaves more disorder than a real glass has, and the composition may really crystallise or unmix.", "cell": "Number 5 of 6. One cell's values scatter about the glass's.", "atoms_in_the_cell": {"Hf": 22, "La": 12, "O": 65, "Sr": 3}, "structure": {"method": "A learned potential's quench, last relaxed in r²SCAN+rVV10 by our DFT code.", "cubic_cell_side_angstrom": 11.375, "positions_angstrom": {"Hf": [[5.03, 9.74, 1.92], [9.73, 1.67, 9.19], [1.65, 0.29, 2.06], [8.21, 10.49, 8.93], [2.29, 4.01, 7.64], [0.75, 6.22, 10.82], [11.1, 3.52, 5.37], [9.75, 0.35, 3.79], [3.85, 0.73, 4.08], [5.97, 5.06, 7.5], [3.41, 7.02, 9.51], [6.14, 8.27, 8.0], [8.25, 2.2, 6.48], [4.54, 6.48, 1.26], [2.12, 8.69, 0.77], [5.09, 10.37, 10.16], [1.93, 0.75, 10.07], [0.97, 9.32, 4.37], [7.43, 7.29, 2.86], [1.11, 6.74, 6.23], [7.89, 4.02, 0.06], [7.59, 1.01, 0.89]], "La": [[0.69, 0.76, 6.76], [10.61, 6.2, 2.6], [2.86, 3.97, 3.88], [11.07, 2.69, 0.8], [9.43, 5.27, 8.21], [11.35, 8.95, 8.69], [9.23, 8.21, 5.53], [4.56, 7.06, 4.95], [6.55, 10.76, 5.62], [3.11, 9.71, 6.99], [10.27, 9.82, 0.99], [7.96, 7.36, 10.95]], "O": [[7.65, 5.3, 9.95], [9.06, 3.55, 5.19], [9.49, 3.37, 10.3], [7.93, 5.5, 1.38], [2.48, 8.2, 5.15], [5.69, 5.12, 5.61], [5.24, 10.62, 3.73], [0.17, 4.9, 0.79], [10.59, 7.25, 7.13], [0.1, 7.4, 4.5], [7.38, 6.69, 7.58], [8.76, 6.37, 4.06], [8.99, 8.02, 1.7], [10.11, 11.1, 8.36], [10.43, 6.53, 9.88], [6.46, 2.61, 0.19], [1.66, 8.12, 10.15], [4.07, 0.35, 6.06], [8.67, 0.43, 10.76], [8.72, 0.38, 5.5], [5.24, 8.83, 6.32], [3.64, 11.32, 2.02], [1.68, 10.8, 8.56], [7.94, 9.32, 7.3], [8.74, 2.64, 1.49], [0.47, 9.77, 6.29], [4.78, 2.42, 3.56], [5.99, 10.78, 8.32], [3.85, 4.7, 1.84], [0.4, 4.45, 3.8], [2.69, 5.47, 5.87], [6.49, 1.84, 5.78], [7.15, 8.6, 4.28], [2.04, 5.38, 9.31], [4.01, 0.67, 10.05], [0.3, 4.88, 6.9], [1.91, 1.72, 0.54], [8.26, 0.01, 2.47], [11.36, 1.35, 10.23], [5.05, 6.51, 10.69], [4.28, 3.93, 7.87], [10.98, 0.6, 2.07], [2.03, 7.65, 7.72], [7.94, 1.13, 8.29], [6.05, 11.01, 0.57], [2.27, 1.92, 3.14], [6.81, 9.06, 9.84], [1.17, 9.6, 2.35], [6.21, 8.13, 1.35], [1.7, 2.88, 5.97], [9.41, 9.24, 10.19], [10.29, 2.5, 7.44], [1.36, 10.55, 0.09], [2.72, 6.69, 0.31], [10.33, 9.87, 3.92], [5.72, 6.18, 3.07], [0.27, 7.66, 0.91], [4.77, 6.66, 7.94], [3.96, 9.39, 0.13], [2.0, 11.07, 4.34], [4.25, 8.89, 8.98], [7.52, 3.77, 7.63], [11.02, 1.6, 4.75], [3.69, 8.14, 2.33], [2.01, 2.25, 8.58]], "Sr": [[6.83, 3.93, 3.87], [4.17, 2.4, 1.01], [5.1, 1.67, 7.92]]}}, "density": {"method": "The volume that VASP's r²SCAN+rVV10 gave after the learned potential's quench.", "known_error": "It was 4% from the measured density (root mean square) in 45 oxide glasses and dense films.", "g_per_cm3": 7.78}, "thermal_conductivity": {"method": "Calculated by the harmonic theory of Allen and Feldman, in r²SCAN+rVV10 without spin, by our plane-wave PAW DFT code. That relaxed the cell's atoms again at its volume, to 0.003 eV/Å, and found its force constants by perturbation theory, at 500 eV and Γ. They were interpolated to 4×4×4 wavevectors, with the long-ranged forces of the Born charges. A mode's diffusivity sums its couplings to the others by the heat flux, and we gave that sum's delta function a Gaussian's standard deviation of 0.94 meV, which is four spacings of the lower half of the modes. The modes have Bose–Einstein statistics, and the structure is frozen at every temperature. Anharmonicity, the long free paths of sound waves, any electrons' heat and a film's interfaces are left out.", "known_error": "It usually reads low, and it failed its check on films. For about 55 bulk oxide glasses at room temperature, it gave a median 0.8 of the measured value, and 0.65 to 1.1 for eight in ten. About a quarter of those were measured as diffusivities, which we multiplied by our own heat capacities. For 19 oxide and nitride films the median was 0.8 too, but that range was 0.5 to 1.6, and it predicted the changes between one laboratory's films no better than assuming none. In–Zn and In–Ga–Zn oxides read 0.45 to 0.75, and no oxide of Hf or Zr could be checked. Other temperatures are nearly unchecked, and the cold values can be much lower still, as Si₃N₄'s was at 100 K.", "cautions": ["Some of these results are doubtful; see the notes after them."], "at_300_k_w_per_m_k": 0.76, "along_x_y_and_z_at_300_k_w_per_m_k": [0.767, 0.764, 0.75], "by_temperature_w_per_m_k": {"100 K": 0.414, "150 K": 0.55, "200 K": 0.647, "250 K": 0.714, "300 K": 0.76, "400 K": 0.816, "500 K": 0.846, "600 K": 0.864}, "notes_on_the_results": {"cautions": ["In this cell, the Bragg reflections are near or over our limit for a glass, so there may be some crystalline order.", "In this cell, some interpolated modes away from Γ are imaginary, and are left out."]}}, "dielectric_response": {"method": "Perturbation theory in r²SCAN+rVV10 by our DFT code, on a shifted 2×2×2 mesh, with the ions' part from the harmonic modes at Γ. One soft mode can dominate that part in a cell.", "known_error": "These weren't themselves checked against measurements. In 356 oxide cells both constants were a median 2% above those of a method in VASP, whose static constant erred by about 25% against measured oxides. That one was 1.6 to 1.8 times too high for five of nine films with much La or Zr, and only 0.4 to 0.6 of the four highest measured constants, those of Nb₂O₅, SrTa₂O₆, LaLuO₃ and a bismuth borate.", "electronic_dielectric_constant": 4.12, "static_dielectric_constant": 20.3, "mean_born_charges_e": {"Hf": 4.75, "La": 4.18, "O": -2.5, "Sr": 2.63}}, "notes_on_the_results": {"remarks": ["1 of the 6 melts showed Bragg peaks at first, and ended amorphous only when cooled again, faster."]}, "run_times": ["r²SCAN+rVV10 relaxation, perturbation theory with a field and Allen–Feldman sums in our DFT code (102 atoms): 874 s on 16 vCPUs (AMD EPYC)."]}